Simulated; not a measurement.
{"formula": "Y3VPd12", "space_group": "P4/mmm", "property": "altermagnetism and spin splitting", "method": {"name": "r²SCAN", "program": "dft", "known_error": "Its classing of a given order agreed with a second analysis for all 137 antiferromagnets in our tests, so it is as sure as the calculated order and structure."}, "notes": ["In the calculated order, spins are opposed in all of the V–V pairs at 4.04 Å and in none at 5.72 Å. The real crystal's pattern can be another.", "The remaining notes are on the crystal's structure and ground state.", "r²SCAN can give a metal moments that are too large, or that the real one lacks, and can choose the wrong order."], "values": {"is_altermagnet": false, "largest_spin_moment_within_a_sphere_μB": 1.72}, "structure": {"cell": {"a": 4.042, "c": 16.158}, "sites": [["Y", "1a", 0, 0, 0], ["Y", "2g", 0, 0, 0.2554], ["V", "1b", 0, 0, 0.5], ["Pd", "1c", 0.5, 0.5, 0], ["Pd", "1d", 0.5, 0.5, 0.5], ["Pd", "2h", 0.5, 0.5, 0.2583], ["Pd", "4i", 0, 0.5, 0.1288], ["Pd", "4i", 0, 0.5, 0.3878]], "relaxed_in": "r²SCAN", "starting_structure": "a calculated one from the Alexandria database"}, "ground_state": {"method": "r²SCAN", "program": "dft", "energy_above_hull_meV_per_atom": 7, "magnetic_order": "antiferromagnetic"}, "notes_on_the_results": {"notes": ["It isn't an altermagnet, since a translation takes one spin's atoms to the other's, which makes the two spins' bands the same at every k-point. None of the orders that were searched is one."]}}